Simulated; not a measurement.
{"formula": "Cu3TaTe3S", "space_group": "R3m", "property": "lattice thermal conductivity", "of": {"temperature_K": 300}, "method": {"name": "the phonons' Boltzmann equation with three-phonon, four-phonon and isotope scattering, and wave-like tunnelling between branches, on forces from r²SCAN+rVV10", "program": "The DFT code, phono3py 4.13 and FourPhonon 1.3, with our own scripts for the force constants", "known_error": "In our test of r²SCAN near 300 K on 44 crystals that are bonded in three dimensions, it lay typically 13% above single crystals' measured values and 50% above polycrystals', and one in ten was off by a factor of 2."}, "notes": ["Te and S are ordered here on sites with like surroundings, over which a real sample may mix them at random. The conductivity is the ordered model's. Scattering by disorder is left out, so the disordered alloy's may be several times lower, above all where it mixes unlike masses.", "The conductivity is a mean over directions, for the perfect lattice as it is at 0 K, whether or not that survives to this temperature.", "The force constants were fitted to the forces in 170 randomly displaced supercells, with Born charges found by perturbation theory with r²SCAN.", "The strongest bonds set the cubic forces' share, which says little of a loosely held atom.", "The carriers' medians are weighted by the heat that each mode carries, and that of the free path needn't be the product of the other two. These medians follow whichever modes still carry the heat, so more scattering can raise them.", "Branches are counted from the lowest at each wavevector.", "The phonons' mesh has 1,701 wavevectors, and a listed mode's share of the heat is that of all its equivalent wavevectors together. The modes nearest Γ also stand for the longer waves that the mesh misses, so their shares, and those of the lowest frequencies, depend on the mesh.", "Tunnelling between branches is in the conductivity, and is left out of the shares of the heat and of the medians.", "The grains' walls are taken to scatter every phonon. The values by axis within one grain include tunnelling.", "Wavevectors q are in the reciprocal axes of the conventional cell.", "The values leave out spin–orbit coupling.", "The remaining notes are on the crystal's structure and ground state.", "r²SCAN+rVV10 puts Cu's and Ag's filled d levels too high, so such a compound's gap is typically 0.6 to 1.1 eV too narrow, and can close."], "caution": "Some of these results are doubtful; see the notes after them.", "values": {"conductivity_W_per_m_K": 5.2, "conductivity_by_axis_W_per_m_K": {"a": 5.3, "b": 5.3, "c": 5.1}, "isotopically_pure_conductivity_W_per_m_K": 5.3, "conductivity_in_100_nm_grains_W_per_m_K": 2.7, "conductivity_by_axis_within_one_100_nm_grain_W_per_m_K": {"a": 2.7, "b": 2.7, "c": 2.6}, "frequency_below_which_heat_is_carried_in_100_nm_grains_cm-1": {"50%": 43, "90%": 66}, "percent_of_heat_by_the_lowest_three_branches_in_100_nm_grains": 86, "lattice_thermal_diffusivity_mm2_per_s": 3.2, "isochoric_heat_capacity_MJ_per_m3_K": 1.61, "heat_carriers": {"median_free_path_nm": 89, "median_speed_km_per_s": 1.8, "median_lifetime_ps": 42, "percent_of_heat_capacity_that_carries_half_the_heat": 1.1}, "frequency_below_which_heat_is_carried_cm-1": {"50%": 34, "90%": 57}, "percent_of_heat_by_frequency_cm-1": {"0 to 10": 5, "10 to 20": 19, "20 to 30": 17, "30 to 40": 17, "40 to 50": 22, "50 to 60": 12, "60 to 70": 3, "over 70": 4}, "percent_of_heat_by_branch": {"1": 26, "2": 32, "3": 35, "4": 2, "5": 1, "6": 1, "7 to 24": 3}, "modes_that_carry_the_most_heat": [{"branch": 3, "at": "q = (1/9, 0, 0)", "equivalent_wavevectors": 6, "frequency_cm-1": 19, "speed_km_per_s": 3.5, "lifetime_ps": 140, "percent_of_heat": 4.6}, {"branch": 1, "at": "q = (1/9, 0, 0)", "equivalent_wavevectors": 6, "frequency_cm-1": 10, "speed_km_per_s": 1.9, "lifetime_ps": 340, "percent_of_heat": 3.2}, {"branch": 2, "at": "q = (1/9, 0, 0)", "equivalent_wavevectors": 6, "frequency_cm-1": 11, "speed_km_per_s": 2.0, "lifetime_ps": 280, "percent_of_heat": 3.1}, {"branch": 3, "at": "q = (0, 0, 1/7)", "equivalent_wavevectors": 2, "frequency_cm-1": 14, "speed_km_per_s": 3.0, "lifetime_ps": 320, "percent_of_heat": 2.5}, {"branch": 3, "at": "q = (0, 1/9, 1/7)", "equivalent_wavevectors": 6, "frequency_cm-1": 23, "speed_km_per_s": 3.2, "lifetime_ps": 100, "percent_of_heat": 2.3}, {"branch": 3, "at": "q = (1/9, 0, 1/7)", "equivalent_wavevectors": 6, "frequency_cm-1": 23, "speed_km_per_s": 3.2, "lifetime_ps": 93, "percent_of_heat": 2.2}, {"branch": 2, "at": "q = (0, 1/9, 1/7)", "equivalent_wavevectors": 6, "frequency_cm-1": 14, "speed_km_per_s": 2.0, "lifetime_ps": 180, "percent_of_heat": 1.6}, {"branch": 3, "at": "q = (1/9, 1/9, 1/7)", "equivalent_wavevectors": 12, "frequency_cm-1": 34, "speed_km_per_s": 3.1, "lifetime_ps": 41, "percent_of_heat": 1.4}], "heat_capacity_weighted_anharmonic_linewidth_percent_of_frequency": 1.5, "cubic_forces_at_classical_thermal_displacements_percent_of_harmonic": 18, "four_phonon_percent_of_heat_carrying_phonons_scattering": 8, "tunnelling_percent_of_conductivity": 1}, "structure": {"cell": {"a": 8.12, "c": 10.245}, "sites": [["Cu", "9b", 0.161, 0.839, 0], ["Ta", "3a", 0, 0, 0.1705], ["Te", "9b", 0.1776, 0.8224, 0.2544], ["S", "3a", 0, 0, 0.9452]], "relaxed_in": "r²SCAN+rVV10", "starting_structure": "a calculated one, made by putting other elements into a structure from the Materials Project or the Crystallography Open Database and relaxing it with the learned potential PET-OMat"}, "ground_state": {"method": "r²SCAN+rVV10", "program": "dft", "energy_above_hull_meV_per_atom": 18, "magnetic_order": "none"}, "notes_on_the_results": {"notes": ["The conductivity would be 10% higher without four-phonon scattering, and 1% lower in the relaxation-time approximation.", "Our own correction for the longest sound waves, which phono3py's mesh samples poorly, gives 11% of the conductivity.", "By the fitted force constants, the lowest optical mode at Γ is 64 cm⁻¹, moving the atoms mostly perpendicular to c, with 65% of its kinetic energy on Te and 35% on Cu; and the lowest mode of the waves that double the cell, at q = (0, 0, 3/2), is 35 cm⁻¹, moving the atoms mostly perpendicular to c, with 68% of its kinetic energy on Te and 32% on Cu. Under 40 cm⁻¹ the fit can be off by tens of cm⁻¹, and can hide a weak instability. A mode can be low because its atoms are heavy, so these shares needn't show which atom is held most loosely.", "A separate calculation of its harmonic spectrum, by frozen waves, found no imaginary mode at its own wavevectors."]}, "run_times": {"this_property": ["Drawing of randomly displaced supercells: 2 s on 4 vCPUs (AMD EPYC).", "r²SCAN+rVV10 single point, 114 runs: from 5 s (32 atoms, 2×2×2 k-mesh) to 23 s (40 atoms, 16 k-points) on 16 vCPUs (AMD EPYC), summing to 22 min.", "r²SCAN+rVV10 single point, 60 runs: from 13 s (24 atoms, 2×2×2 k-mesh) to 28 s (24 atoms, 12 k-points) on 4 vCPUs (AMD EPYC), summing to 22 min.", "r²SCAN DFPT permittivity and Born charges with their ground state (8 atoms, 108 k-points, further k-points of its own for the field's response): 17 s on 16 vCPUs (AMD EPYC).", "phono3py and FourPhonon, phonon Boltzmann transport with three-phonon scattering and randomly sampled four-phonon processes, after a fit of force constants to given forces (8 atoms, 1,701 three-phonon q-points): 2.8 min on 16 vCPUs (AMD EPYC).", "Together these used 8.3 vCPU-hours."]}}